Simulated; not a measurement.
{"formula": "Gd2GeO5", "space_group": "Pnma", "property": "surface energy and band edges", "of": {"face": "(0 0 1)", "terminations": ["GeO, with O at 0.39 Å beneath it as cut", "O, with Gd at 0.54 Å beneath it as cut"]}, "method": {"name": "r²SCAN on a slab", "program": "dft"}, "notes": ["The cut breaks 10.2 Gd–O (2.29 to 2.41 Å) and 2.5 Ge–O (1.80 Å) bonds per nm², for the two new faces together.", "The slab's two sides differ, so its energy and stress are their means, and any pair of numbers is in the order of the terminations.", "The slab is bare and stoichiometric. A learned potential (PET-OMat, with Tb for Gd) chose its cut.", "The remaining notes are on the crystal's structure and ground state.", "The gap in r²SCAN is typically 20 to 30% too narrow, by our tests.", "r²SCAN can choose the wrong magnetic order, or give one to a crystal that really has none."], "caution": "Some of these results are doubtful; see the notes after them.", "values": {"mean_surface_energy_J_per_m2": null, "ionisation_energy_eV": null, "electron_affinity_eV": null}, "structure": {"cell": {"a": 10.435, "b": 3.758, "c": 11.086}, "sites": [["Gd", "4c", 0.1028, 0.25, 0.2181], ["Gd", "4c", 0.1368, 0.25, 0.5555], ["Ge", "4c", 0.1816, 0.25, 0.8754], ["O", "4c", 0.0186, 0.25, 0.841], ["O", "4c", 0.2232, 0.25, 0.033], ["O", "4c", 0.2652, 0.25, 0.7313], ["O", "4c", 0.268, 0.25, 0.3779], ["O", "4c", 0.4905, 0.25, 0.104]], "relaxed_in": "r²SCAN", "starting_structure": "a guess, made by putting other elements into another crystal's structure, and relaxing or resizing it with learned potentials", "slab": {"atoms": 128, "thickness_A": 22.2, "surface_cell": {"a": 7.52, "b": 10.44, "gamma": 90.0}}}, "ground_state": {"method": "r²SCAN", "program": "dft", "energy_above_hull_meV_per_atom": 7, "magnetic_order": "ferrimagnetic", "kind_of_order_is_decided_in_this_method": false}, "notes_on_the_results": {"notes": ["As cut, the slab has an electric field inside, from a polar cut or from charge that passes between its sides, and it wasn't relaxed. Another termination of this face needn't have one. Such a field tilts a slab's levels, and makes its energy depend on its thickness. So its figures are unreliable, and none is given as a value.", "The remaining notes are on the crystal's structure and ground state.", "The crystal lies 7 meV per atom above another structure of this formula, one from the Materials Project in space group P2_1/c.", "The magnetic order is undecided, since the lowest states are too close to rank with confidence.", "The gap depends on the order: in r²SCAN and on the same k-points, another state, with opposed spins and no net moment, has a gap that is 0.06 eV wider."], "on_the_method": {"known_error": "None applies, since it gives no value."}}, "run_times": {"this_property": ["The learned potential PET-OMat, first guess at the structure, which DFT may not use (32 atoms): 9 s on 4 vCPUs (AMD EPYC).", "The learned potential PET-OMat, screening and relaxations of candidate slabs, 4 runs: from 1.9 min (at most 96 atoms, 1 face) to 8.2 min (at most 96 atoms, 9 faces) on 16 vCPUs, summing to 22 min.", "r²SCAN relaxation in a fixed cell, 6 runs (spin-polarised, cell with vacuum): from 47 s (32 atoms, 10 k-points, 6 steps) to 9.4 min (192 atoms, 4 k-points, 6 steps) on 16 vCPUs (AMD EPYC), summing to 23 min.", "r²SCAN single point, 14 runs (spin-polarised): from 27 s (32 atoms, 36 k-points) to 5.7 min (192 atoms, 4 k-points, cell with vacuum) on 16 vCPUs (AMD EPYC), summing to 23 min.", "r²SCAN single point, 2 runs (spin-polarised): 4.2 min (64 atoms, 288 k-points) and 15 min (128 atoms, 48 k-points, cell with vacuum) on 32 vCPUs.", "r²SCAN single point with band energies, 4 runs (spin-polarised): from 24 s (32 atoms, 24 k-points, bands at 1 k-point) to 20 min (192 atoms, 4 k-points, bands at 14 k-points, cell with vacuum) on 16 vCPUs (AMD EPYC), summing to 26 min.", "r²SCAN single point with band energies (32 atoms, 12 k-points, bands at 1 k-point, spin-polarised): 49 s on 4 vCPUs (AMD EPYC).", "HSE06 single point with band energies (32 atoms, 12 k-points, bands at 3 k-points, spin-polarised): 95 s on 16 vCPUs (AMD EPYC).", "HSE06 single point, 3 runs (spin-polarised, cell with vacuum): from 3.0 min (32 atoms, 8 k-points) to 7.8 min (128 atoms, 2 k-points) on 16 vCPUs (AMD EPYC), summing to 14 min.", "Together these used 39 vCPU-hours.", "These runs were for 4 cuts of its faces together."]}}